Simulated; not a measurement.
{"formula": "Sr2Cu2ZrS5", "space_group": "C2/m", "property": "band gap", "method": {"name": "HSE06, without phonons or spin–orbit coupling, but for the values that name the coupling", "program": "dft", "known_error": "In our tests on nine compounds of Cu with an early transition metal, HSE06 was usually too wide, by 0.3 eV on average, and in two such oxides of Ag it was within 0.25."}, "notes": ["Coordinates of k are in the reciprocal axes of the conventional cell."], "values": {"band_gap_eV": 0.91, "gap_type": "indirect", "valence_top_at": "Γ", "conduction_bottom_at": "zone-boundary point k = (1, 0, 0)", "least_direct_gap_eV": 1.14, "least_direct_gap_at": "zone-boundary point k = (1, 0, 0)", "band_gap_with_spin_orbit_eV": 0.91}, "structure": {"cell": {"a": 13.078, "b": 3.877, "c": 9.118, "beta": 116.47}, "sites": [["Sr", "4i", 0.1741, 0, 0.7021], ["Cu", "4i", 0.4444, 0, 0.7079], ["Zr", "2a", 0, 0, 0], ["S", "2d", 0, 0.5, 0.5], ["S", "4i", 0.1536, 0, 0.3011], ["S", "4i", 0.385, 0, 0.057]], "relaxed_in": "r²SCAN", "starting_structure": "a calculated one, made by putting other elements into a structure from the Materials Project or the Crystallography Open Database and relaxing it with the learned potential PET-OMat"}, "ground_state": {"method": "r²SCAN", "program": "dft", "energy_above_hull_meV_per_atom": 0, "band_gap_eV": 0.29, "magnetic_order": "none"}, "notes_on_the_results": {"notes": ["Spin–orbit coupling doesn't change the gap in r²SCAN on this structure, and so is taken not to change HSE06's."]}, "run_times": {"this_property": ["HSE06 single point with band energies (10 atoms, 81 k-points, bands at 5 k-points): 20 s on 16 vCPUs (AMD EPYC).", "HSE06 single point (10 atoms, 81 k-points): 57 s on 16 vCPUs (AMD EPYC).", "r²SCAN+SOC single point with band energies (10 atoms, 81 k-points, with a search for the band edges over many further k-points): 13 s on 16 vCPUs (AMD EPYC).", "Together these used 24 vCPU-minutes.", "Of these, the runs added for a study of the band edges with spin–orbit coupling (methods run: r²SCAN+SOC) used 3.5 vCPU-minutes.", "A calculation may also rest on runs that weren't added for it."]}}